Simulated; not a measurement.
{"formula": "GeSi2As3", "space_group": "C2/m", "property": "effective masses", "method": {"name": "r²SCAN+rVV10 without spin–orbit coupling or phonons, as the bare bands' conductivity masses, averaged over each edge's carriers at 300 K", "program": "The DFT code and BoltzTraP2 26.3.1", "known_error": "In our tests against HSE06 with spin–orbit coupling, r²SCAN's mean masses were 8% off for the electrons of 12 semiconductors and 13% off for the holes of nine, which were mostly too light."}, "notes": ["A carrier's mass is the harmonic mean over directions.", "The distance to the next band is the least at one k-point, among the states within 0.1 eV of the edge.", "Coordinates of k are in the reciprocal axes of the conventional cell."], "caution": "The crystal's structure or ground state is in some doubt; see the notes after the results.", "values": {"electron_mass_mₑ": 0.36, "electron_masses_by_direction_mₑ": {"at 15° from the normal to the ab plane": 0.22, "at 15° from a": 0.46, "along b": 0.61}, "electron_mass_within_layers_mₑ": 0.33, "electron_density_of_states_mass_mₑ": 1.1, "effective_density_of_conduction_states_at_300_K_per_cm3": 2.9e+19, "conduction_bottom_at": "near k = (0.14, 0.36, −0.51)", "distance_to_the_next_conduction_band_eV": 0.02, "hole_mass_mₑ": 0.57, "hole_masses_by_direction_mₑ": {"along a": 0.26, "along b": 0.75, "normal to the ab plane": 14}, "hole_mass_within_layers_mₑ": 0.84, "hole_density_of_states_mass_mₑ": 2.0, "effective_density_of_valence_states_at_300_K_per_cm3": 7.3e+19, "valence_top_at": "near k = (1.02, 0.06, −0.12)", "distance_to_the_next_valence_band_eV": 0.37}, "structure": {"cell": {"a": 16.259, "b": 3.701, "c": 9.627, "beta": 106.33}, "sites": [["Ge", "4i", 0.2391, 0, 0.296], ["Si", "4i", 0.1294, 0, 0.4166], ["Si", "4i", 0.4334, 0, 0.9124], ["As", "4i", 0.1498, 0, 0.0443], ["As", "4i", 0.1599, 0, 0.6723], ["As", "4i", 0.4617, 0, 0.6795]], "relaxed_in": "r²SCAN+rVV10", "starting_structure": "a calculated one from the Open Quantum Materials Database"}, "ground_state": {"method": "r²SCAN+rVV10", "program": "dft", "energy_above_hull_meV_per_atom": 8, "magnetic_order": "none"}, "notes_on_the_results": {"notes": ["The remaining notes are on the crystal's structure and ground state.", "The crystal lies 8 meV per atom above another structure of this formula, one from OQMD in space group C2/m too but with its atoms arranged differently.", "At its size, the gap in r²SCAN+rVV10 is typically 20 to 40% too narrow, by our tests, and can be under half the real one."]}, "run_times": {"this_property": ["r²SCAN+rVV10 single point with band energies, 5 runs (12 atoms, 36 k-points): from 8 s (bands at 69 k-points) to 19 s (bands at 320 k-points) on 16 vCPUs (AMD EPYC), summing to 69 s.", "r²SCAN+rVV10 single point with band energies (12 atoms, 36 k-points, bands at 2 k-points): 8 s on 4 vCPUs (AMD EPYC).", "BoltzTraP2, band interpolation and Boltzmann transport (12 atoms, 5 bands, 541 irreducible k-points): 5 s on 4 vCPUs (AMD EPYC).", "Together these used 19 vCPU-minutes."]}}